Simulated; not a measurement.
{"what": "the Cl 2p, Ti 2p, Hf 4f and N 1s XPS lines at a defect", "defect": "Cl in place of O", "place": "1.5 Å from the electrode's outer plane at interface 1", "stack": "orthorhombic Hf₀.₅Zr₀.₅O₂ between TiN(111) electrodes with 5.6 more O per nm²", "series": ["XPS lines: Cl in place of O, in a stack of orthorhombic Hf₀.₅Zr₀.₅O₂ between TiN(111) electrodes with 5.6 more O per nm², by its depth", "XPS lines: Impurities in place of O at interface 1, in a stack of orthorhombic Hf₀.₅Zr₀.₅O₂ between TiN(111) electrodes with 5.6 more O per nm², by the element", "XPS lines: Cl in place of O at the interface, for orthorhombic Hf₀.₅Zr₀.₅O₂ between electrodes, by the electrode"], "model": "The clean cell has 374 atoms and an area of 160 Å², with sides of 15.2 and 10.5 Å. It repeats the electrode and the oxide with no vacuum, so it's a shorted capacitor with two interfaces, whose outer planes of metal are 18.1 Å apart. The electrode is 7 atomic planes of rock-salt TiN(111), ending in Ti. It's strained by +1.6% and +1.3% in the plane, to fit the oxide, which has r²SCAN's lattice. The oxide has 9 O atoms beyond its formula for each interface. Its interior is polarised across the layers, from interface 2 towards interface 1, and its planes of Hf and Zr alternate. From interface 1 to 2, its planes of 12 cations have 20, 24, 25, 24, 24, 24 and 21 O atoms before, between and after them. The oxide's first layer at interface 1 is polarised the other way, which makes a head-to-head wall about 5 Å in, with an extra O atom. The learned potential PET-MAD annealed its faces from 2200 K, with springs that kept the electrode whole and the layers from mixing. r²SCAN took the lowest of 3 such stacks, tried 14 local disturbances on it (none of the last round lowered it by over 0.06 eV), and relaxed its atoms and period. It is one model, and a real interface has many structures. The Zr atoms at the head-to-head wall can trap electrons, which then count in the charge state of a defect beside them.", "method": "XPS binding energies by ΔSCF in VASP 6.6.1, with plane waves to 420 eV and PAW potentials, in the meta-GGA r²SCAN, the meta-GGA LAK and the GGA PBEsol, each self-consistent. A binding energy is the total energy with one core electron taken from one atom, less the ground state's, with the atoms held. The valence electrons relax about the hole. The hole is spherical and has no spin, and the other core electrons are frozen, so there are no multiplets, spin–orbit splittings, satellites or widths. The structures were relaxed beforehand in our DFT code's r²SCAN. The runs have the one k-point (¼, ¼, 0), 0.2 eV of Gaussian smearing and no spin. The electron goes to the Fermi level, so the cell stays neutral. The hole's periodic images are removed by this study's own model of a Gaussian charge between grounded plates, with the oxide's calculated optical permittivity. The metal's electrons screen the hole, partly on its own atom, whose gain is counted in the bands within about 1 eV of the Fermi level. Holes are made only in the metal and within about 5.5 Å of it, since in so small a cell a further one and its images can pull the oxide's conduction band down to the Fermi level. The defect has the lowest form that a search found near its site, from starts that were built by rule or proposed by learned potentials. It's named as it was built, and its bonds show what it became. Only a few of the added and near atoms have a hole. Most near ones were picked for a bond to an added atom or for the largest change of their potential in our DFT code, so they aren't typical. The Fermi level sets its charge. Its own images are removed by that model too, with the static permittivity and a charge that is fitted to the far atoms' levels. The PAW files are Cl_GW, Hf_sv_GW, N, O, Ti_sv and Zr_sv. Where mixing didn't settle, a run went on by direct minimisation, and any error from FEXCP is that first try's.", "known_errors": "Against measurements, this study's HSE06 values (r²SCAN's at metals) were off on average by 0.32 eV (28.4%) in 55 shifts of atoms at interfaces or defects (with the right sign in 50 of the 51 of 0.3 eV or more), 0.33 eV (12.1%) in 16 shifts between layers (with the right sign in 16 of the 16 of 0.3 eV or more) and 0.42 eV (42% of a typical shift of 1 eV) in 38 lines counted from another element's or from a metal's Fermi level. Our marks are 25% with nine right signs in ten for each of the first two groups, and 0.5 eV for the third. By those, the first misses. Without GeO₂'s values, whose miss led us to change Ge's PAW file, the first group was 0.29 eV (26.6%) off, and the first misses. 49 more measured values have no calculated one. A measured peak's assignment to a bonding is itself often inferred, and some were measured on another shell, as Ga's and Ge's 3d. As a test of the frozen core, HSE06's shifts between gas molecules were set against all-electron ΔSCF in PySCF: Cl 2p was, on average over 2 shifts, 0.04 eV (4%) too large; Ti 2p was, in one shift, 0.29 eV (7%) too large; Hf 4f was, on average over 3 shifts, 0.29 eV (21%) too large; N 1s was, on average over 5 shifts, 0.07 eV (2%) off. The oxide's binding energies include this model's interface dipole, and are probably too high: against 18 measurements, such stacks' barriers for electrons in our DFT code's HSE06 were 0.8 eV off on average (25%) with oxidised interfaces and 1.3 eV (42%) with stoichiometric ones, mostly too low. In r²SCAN, in two stacks on Ru, a 4 × 4 mesh of k-points lowered the metal's line by 0.12 to 0.13 eV, which can be most of a metal atom's shift, and six of the oxide's by up to 0.06 eV (6% of a shift of 1 eV). In four stacks, twice the area moved eight of the oxide's lines by −0.07 to +0.12 eV. It raised most those whose hole draws part of an electron into the oxide, as happens where the barrier is low. ", "notes": ["The oxide's first layer at interface 1 is polarised the other way, which makes a head-to-head wall about 5 Å in, with an extra O atom. The Zr atoms at the head-to-head wall can trap electrons, which then count in the charge state of a defect beside them.", "No value is given where the hole and its periodic images pull an empty level of the oxide down to the Fermi level, and so draw electrons from the metal, which sudden photoemission need not do. That is so in r²SCAN, LAK and PBEsol for Hf299 in the clean stack, Hf303 in the clean stack and Hf308 in the clean stack, and in LAK for Hf159 with the defect.", "A hole within 3.5 Å of the metal can take much of an electron from it. Its value is then that of this well-screened state, which lies up to about 1 eV under the poorly screened one, may hold only part of the line's intensity, and doesn't count in a mean line. That is so in r²SCAN, LAK and PBEsol for Hf159 in the clean stack, and in r²SCAN and PBEsol for Hf159 with the defect."], "conventions": "A shift is positive where the binding energy is higher, and counts from a layer's mean line in the clean stack: Ti 2p and N 1s from that of the electrode and Hf 4f from that of the orthorhombic Hf₀.₅Zr₀.₅O₂. A mean line is that of the layer's regular inner atoms, with their mean initial state and the mean screening of up to three of them. In the oxide they are those 3 to 5.5 Å from the metal, which screens them more than it would a thick film, and so unevenly that this zero is uncertain by a few tenths of an eV. A shift's initial-state part is that of the core's Kohn–Sham level in the ground state, and its final-state part is the rest, which comes from how the hole is screened. Each binding energy is calculated as a difference from the same line in a gas, and put on an absolute scale by the measured Cl 2p₃/₂ at 207.22 eV in HCl (as given in Jolly, Lawrence Berkeley Laboratory report LBL-2565, 1974, on an old scale that is probably about 0.2 eV low), Ti 2p₃/₂ at 465.4 eV in TiCl₄ (as given in Kahk, Faraday Discuss., 236, 364, 2022) and N 1s at 405.56 eV in NH₃ (as given in Huang, J. Chem. Theory Comput., 20, 7990, 2024). A shift uses no measured value. Bader charges are our DFT code's, in r²SCAN, without the hole. Atoms keep their numbers in the clean stack. A depth counts from the plane that divides two layers, which an interface's own atoms can lie on either side of. Added atoms follow the last. A change is an atom's binding energy with the defect, less its own in the clean stack. Places in Å count from the defect's centre, with z across the layers.", "mean_lines_of_the_clean_stack": [{"line": "Ti 2p", "layer": "electrode", "inner_atoms": 40, "of_which_a_hole_counts_in_the_mean": 1, "shift_eV": "the zero", "Ti 2p₃/₂ binding energy from the Fermi level, eV": {"r²SCAN": 455.15, "LAK": 455.02, "PBEsol": 455.59}, "standard_deviation_of_their_initial_state_shifts_in_PBEsol_eV": 0.03}, {"line": "N 1s", "layer": "electrode", "inner_atoms": 20, "of_which_a_hole_counts_in_the_mean": 1, "shift_eV": "the zero", "N 1s binding energy from the Fermi level, eV": {"r²SCAN": 396.98, "LAK": 396.9, "PBEsol": 397.24}, "standard_deviation_of_their_initial_state_shifts_in_PBEsol_eV": 0.02}, {"line": "Hf 4f", "layer": "orthorhombic Hf₀.₅Zr₀.₅O₂", "inner_atoms": 12, "of_which_a_hole_counts_in_the_mean": 0, "shift_eV": "the zero", "standard_deviation_of_their_initial_state_shifts_in_PBEsol_eV": 0.11}], "the_same_atoms_in_the_clean_stack": [{"atom": "Ti127", "place": "in the electrode's outer plane at interface 1", "bonds_angstrom": {"N107": 2.048, "N102": 2.066, "N106": 2.086, "O361": 2.131, "O146": 2.156, "O145": 2.179}, "bader_charge": 1.77, "Ti 2p shift, eV": {"r²SCAN": -0.27, "LAK": -0.3, "PBEsol": -0.23}, "parts_of_PBEsol's_shift_eV": {"initial_state": -0.04, "final_state": -0.19}, "Ti 2p₃/₂ binding energy from the Fermi level, eV": {"r²SCAN": 454.88, "LAK": 454.72, "PBEsol": 455.37}}, {"atom": "Hf159", "place": "2.8 Å into the orthorhombic Hf₀.₅Zr₀.₅O₂ from the electrode's outer plane at interface 1", "bonds_angstrom": {"O172": 1.995, "O175": 2.092, "O146": 2.1, "O182": 2.169, "O181": 2.212, "O357": 2.218, "O360": 2.352}, "bader_charge": 2.67, "Hf 4f binding energy from the Fermi level, less that of gaseous HfF₄ from the vacuum, eV": {"r²SCAN": -8.12, "LAK": -7.96, "PBEsol": -8.15}, "its_gain_of_electrons_with_the_hole_in_r²SCAN": 0.7}, {"atom": "N107", "place": "1.1 Å into the electrode from the electrode's outer plane at interface 1", "bonds_angstrom": {"Ti124": 2.043, "Ti127": 2.048, "Ti128": 2.058, "Ti86": 2.077, "Ti85": 2.114, "Ti89": 2.116}, "bader_charge": -1.89, "N 1s shift, eV": {"r²SCAN": 0.68, "LAK": 0.68, "PBEsol": 0.63}, "parts_of_PBEsol's_shift_eV": {"initial_state": 0.47, "final_state": 0.16}, "N 1s binding energy from the Fermi level, eV": {"r²SCAN": 397.65, "LAK": 397.58, "PBEsol": 397.87}}], "with_the_defect": [{"place": "1.5 Å into the orthorhombic Hf₀.₅Zr₀.₅O₂ from the electrode's outer plane at interface 1", "new_bonds_angstrom": {"Ti127–Cl375": 2.35, "Ti128–Cl375": 2.47, "Ti131–Cl375": 2.63, "Hf157–Cl375": 2.56, "Hf159–Cl375": 2.41}, "atoms_with_a_hole": [{"atom": "Cl375", "which": "added", "place": "1.5 Å into the orthorhombic Hf₀.₅Zr₀.₅O₂ from the electrode's outer plane at interface 1", "bonds_angstrom": {"Ti127": 2.354, "Hf159": 2.415, "Ti128": 2.466, "Hf157": 2.559, "Ti131": 2.632}, "bader_charge": -0.83, "Cl 2p₃/₂ binding energy from the Fermi level, eV": {"r²SCAN": 201.92, "LAK": 202.07, "PBEsol": 201.71}, "its_gain_of_electrons_with_the_hole_in_r²SCAN": 0.07}, {"atom": "Ti127", "which": "bonded to the added Cl", "place": "in the electrode's outer plane at interface 1", "bonds_angstrom": {"N102": 1.975, "N107": 2.083, "N106": 2.108, "O361": 2.152, "O145": 2.168, "Cl375": 2.354}, "bader_charge": 1.65, "Ti 2p shift, eV": {"r²SCAN": -0.64, "LAK": -0.68, "PBEsol": -0.56}, "parts_of_PBEsol's_shift_eV": {"initial_state": -0.44, "final_state": -0.12}, "Ti 2p₃/₂ binding energy from the Fermi level, eV": {"r²SCAN": 454.52, "LAK": 454.34, "PBEsol": 455.04}, "change_eV": {"r²SCAN": -0.36, "LAK": -0.38, "PBEsol": -0.33}, "parts_of_PBEsol's_change_eV": {"initial_state": -0.4, "final_state": 0.07}}, {"atom": "Hf159", "which": "bonded to the added Cl", "place": "3.0 Å into the orthorhombic Hf₀.₅Zr₀.₅O₂ from the electrode's outer plane at interface 1", "bonds_angstrom": {"O172": 1.913, "O175": 2.055, "O181": 2.2, "O360": 2.219, "O357": 2.227, "O182": 2.249, "Cl375": 2.415}, "bader_charge": 2.62, "Hf 4f binding energy from the Fermi level, less that of gaseous HfF₄ from the vacuum, eV": {"r²SCAN": -8.26, "PBEsol": -8.26}, "its_gain_of_electrons_with_the_hole_in_r²SCAN": 0.84, "change_eV": {"r²SCAN": -0.14, "PBEsol": -0.11}, "parts_of_PBEsol's_change_eV": {"initial_state": 0.12, "final_state": -0.23}}, {"atom": "N107", "which": "3.0 Å from the defect's centre", "place": "1.1 Å into the electrode from the electrode's outer plane at interface 1", "bonds_angstrom": {"Ti124": 2.057, "Ti127": 2.083, "Ti128": 2.093, "Ti86": 2.106, "Ti89": 2.125, "Ti85": 2.156}, "bader_charge": -1.84, "N 1s shift, eV": {"r²SCAN": 0.59, "LAK": 0.59, "PBEsol": 0.56}, "parts_of_PBEsol's_shift_eV": {"initial_state": 0.43, "final_state": 0.13}, "N 1s binding energy from the Fermi level, eV": {"r²SCAN": 397.56, "LAK": 397.48, "PBEsol": 397.8}, "change_eV": {"r²SCAN": -0.09, "LAK": -0.1, "PBEsol": -0.07}, "parts_of_PBEsol's_change_eV": {"initial_state": -0.03, "final_state": -0.04}}], "near_atoms_angstrom": {"Cl375": [0.0, 0.0, 0.0], "Ti127": [-1.42, -0.93, -1.64], "Hf159": [1.73, 0.77, 1.49], "Ti128": [0.3, 1.88, -1.57], "Hf157": [-1.08, -1.68, 1.59], "Ti131": [1.89, -1.04, -1.51], "O182": [0.15, -0.24, 2.72], "O145": [-2.82, 0.06, -0.31], "O361": [-1.25, -2.57, -0.26], "O359": [-1.22, 2.71, -0.31], "N107": [-1.22, 0.9, -2.63], "O360": [3.11, -0.18, 0.04], "N106": [0.28, -1.76, -2.58], "O181": [0.29, 2.26, 2.23], "O357": [2.09, 2.42, 0.04], "N111": [1.82, 0.81, -2.53], "O171": [-2.44, -0.27, 2.29]}, "PBEsol's initial-state changes of the near atoms' lines, with no hole, eV": {"Ti127 2p": -0.4, "Hf159 4f": 0.12, "Ti128 2p": -0.28, "Hf157 4f": -0.2, "Ti131 2p": -0.19, "O182 1s": 0.04, "O145 1s": -0.08, "O361 1s": 0.12, "O359 1s": 0.07, "N107 1s": -0.03, "O360 1s": 0.03, "N106 1s": 0.06, "O181 1s": 0.07, "O357 1s": 0.02, "N111 1s": -0.04, "O171 1s": 0.07}}], "agreement_of_the_functionals_on_the_changes": {"margin": 0.1, "all methods": {"on_each_atom's_sign": {"agree": 2, "disagree": 0, "too_close_to_tell": 1}, "on_each_pair's_order": {"agree": 2, "disagree": 0, "too_close_to_tell": 1}}, "PBEsol against r²SCAN": {"on_each_atom's_sign": {"agree": 2, "disagree": 0, "too_close_to_tell": 1}, "on_each_pair's_order": {"agree": 2, "disagree": 0, "too_close_to_tell": 1}, "mean_difference": 0.0267, "mean_absolute_difference_as_percent_of_the_mean_size": 13.6, "mean_absolute_difference_in_changes_between_atoms_as_percent_of_their_mean_size": 3.7}, "LAK against r²SCAN": {"on_each_atom's_sign": {"agree": 1, "disagree": 0, "too_close_to_tell": 1}, "on_each_pair's_order": {"agree": 1, "disagree": 0}, "mean_difference": -0.015, "mean_absolute_difference_as_percent_of_the_mean_size": 6.7, "mean_absolute_difference_in_changes_between_atoms_as_percent_of_their_mean_size": 3.7}}, "median minutes for one hole on 32 CPUs, with each functional starting from the last one's orbitals": {"PBEsol": 30.9, "r²SCAN": 32.8, "LAK": 31.6}, "run_times": ["single points of the ground state in VASP, in PBEsol, then r²SCAN, then LAK, 2 runs (374 atoms): 4,543 to 5,018 s each on 32 vCPUs (AMD EPYC).", "single points with a core hole in VASP, in PBEsol, then r²SCAN, then LAK, 12 runs (374 atoms): 2,901 to 7,845 s each on 32 vCPUs (AMD EPYC, Intel Xeon)."]}